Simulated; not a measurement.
{"formula": "TiNi9As2", "space_group": "P4/mmm", "property": "magnetic ground state among collinear orders", "method": {"name": "r²SCAN", "program": "dft", "known_error": "On metals of V to Ni other than oxides and halides in our tests, it told rightly whether a magnet has a net moment or is an antiferromagnet in 82 of 96, made strong magnets' net moments 14% too large on average, and gave moments to 13 of 22 that have no magnetic order. Its competing phases and elements may have used any of our builds. Put on one zero, their energies agreed within 0.13 meV per atom in nine of ten, but about one magnetic run in fifty ended in another state."}, "notes": ["The moments are spins alone, and a site's is that within a sphere whose radius is about 0.4 of its atom's shortest bond.", "A label such as Ni2 counts that element's sites, in the structure's order.", "The polarisation is averaged over about 0.1 eV.", "Moments that are too large can reverse the polarisation's sign, as they do in iron.", "In our tests r²SCAN made most magnetic metals' net moments too large, a few by over half. A weak moment can be several times too large, and even a large one may not be real."], "caution": "Some of these results are doubtful; see the notes after them.", "values": {"magnetic_order": "ferromagnetic", "kind_of_order_is_decided_in_this_method": false, "net_moment_μB_per_formula_unit": 0.88, "magnetisation_T": 0.075, "site_moments_μB": {"Ni2": 0.31, "Ni3": 0.07}, "spin_polarisation_at_fermi_level_percent": 26, "list_of_orders": [{"order": "parallel spins", "energy_meV_per_magnetic_atom": 0}, {"order": "spins opposed in all of the Ni2–Ni2 pairs at 10.71 Å", "energy_meV_per_magnetic_atom": 1.3}, {"order": "no moments", "energy_meV_per_magnetic_atom": 8.1}]}, "structure": {"cell": {"a": 3.554, "c": 10.707}, "sites": [["Ti", "1a", 0, 0, 0], ["Ni", "1c", 0.5, 0.5, 0], ["Ni", "2e", 0, 0.5, 0.5], ["Ni", "2h", 0.5, 0.5, 0.3354], ["Ni", "4i", 0, 0.5, 0.1673], ["As", "2g", 0, 0, 0.333]], "relaxed_in": "r²SCAN", "starting_structure": "a calculated one from the Alexandria database"}, "ground_state": {"method": "r²SCAN", "program": "dft", "energy_above_hull_meV_per_atom": 52}, "notes_on_the_results": {"notes": ["By their coarse meshes of k-points, the list's energies can be several meV off.", "The magnetic order is undecided, since the lowest states are too close to rank with confidence. One of them has opposed spins and no net moment, and the values are for another. DFT often gives a metal weak moments that the real one lacks, so this one's may not be real.", "This is the lowest state found from 11 collinear starts. The list's distances and energies, per magnetic atom, are from rougher runs with fewer k-points, on the structure relaxed from parallel spins. With the full k-points, and relaxed only where that promised a gain, the best other state lies 0.2 meV per magnetic atom higher. The atoms that count as magnetic here are 2/9 of the Ni."]}}